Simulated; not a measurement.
{"formula": "Ti2NbAu", "space_group": "P4/mmm", "property": "plasma frequency and Fermi velocity", "method": {"name": "r²SCAN", "program": "The DFT code and BoltzTraP2 26.3.1", "known_error": "In our tests on 28 metals, its plasma frequencies missed the measured ones by 13% in the median and were mostly too high, most of all in the magnets Fe and FeSn, at 1.7 and 2.6 times the measured."}, "notes": ["BoltzTraP2 interpolated the bands from 1782 irreducible k-points. The sums over the Fermi surface are at 300 K, without spin–orbit coupling. The plasma frequency is Drude's, unscreened. All electrons are taken to have one mean free path λ, which isn't calculated. Correlations that make electrons heavier are left out."], "caution": "The crystal's structure or ground state is in some doubt; see the notes after the results.", "values": {"plasma_frequency_eV": 4.54, "rms_fermi_velocity_1e5_m_per_s": 3.45, "resistivity_times_mean_free_path_1e-16_ohm_m2": 9.32, "lowest_plasma_frequency_eV": 3.9, "highest_plasma_frequency_eV": 5.59, "resistivity_times_mean_free_path_along_best_axis_1e-16_ohm_m2": 6.81, "resistivity_times_mean_free_path_along_worst_axis_1e-16_ohm_m2": 11.4}, "structure": {"cell": {"a": 4.471, "c": 3.347}, "sites": [["Ti", "2e", 0, 0.5, 0.5], ["Nb", "1a", 0, 0, 0], ["Au", "1c", 0.5, 0.5, 0]], "relaxed_in": "r²SCAN", "starting_structure": "a calculated one from the Alexandria database"}, "ground_state": {"method": "r²SCAN", "program": "dft", "energy_above_hull_meV_per_atom": 80, "magnetic_order": "none"}, "notes_on_the_results": {"notes": ["The plasma frequency is 3.90 eV in the ab plane and 5.59 along c, with a root mean square of 4.54. On their own k-mesh, these sums have 1.11 states per eV and atom at the Fermi level.", "The resistivity times λ is 11.4 × 10⁻¹⁶ Ω m² in the ab plane and 6.81 along c, with a harmonic mean of 9.32.", "The remaining notes are on the crystal's structure and ground state.", "The crystal lies 80 meV per atom above another structure of this formula, one from our own calculations in space group Ama2."]}, "run_times": {"this_property": ["r²SCAN single point with band energies, 6 runs (4 atoms, 686 k-points): from 8 s (bands at 120 k-points) to 16 s (bands at 320 k-points) on 4 vCPUs (AMD EPYC), summing to 69 s.", "r²SCAN single point with band energies (4 atoms, 686 k-points, bands at 1,782 k-points): 10 s on 16 vCPUs (AMD EPYC).", "BoltzTraP2, band interpolation and Boltzmann transport, 4 runs (4 atoms, 5 bands): from 6 s (120 irreducible k-points) to 21 s (1,782 irreducible k-points) on 4 vCPUs (Intel Xeon), summing to 40 s.", "Together these used 9.9 vCPU-minutes."]}}